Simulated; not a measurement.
{"formula": "Li2AlO(BO3)", "space_group": "P2_1/c", "property": "phonon spectrum", "method": {"name": "harmonic phonons by finite displacements in r²SCAN", "program": "The DFT code for the forces and phonopy 4.13 for the interpolation, with our own scripts for the force constants and sums", "known_error": "In our tests of r²SCAN on insulators without moments, the highest optical frequency at Γ, without any longitudinal shift, was typically 1.3% from the measured one (91 crystals) and the entropy at 298 K 1.2% (62), with nine in ten within about 6 and 4%, but one soft polar mode was 30% too low."}, "notes": ["The force constants are from frozen waves at 8 distinct wavevectors, on a superlattice that is at least 10 Å across.", "The LO–TO splitting is from Born charges and ε∞ found by perturbation theory with r²SCAN.", "The optical frequencies at Γ are without the shift of the longitudinal modes.", "The sums over the modes are given whether or not the crystal survives to each temperature, and leave out anharmonicity and thermal expansion.", "An instability between the calculated wavevectors could be missed, as could a weak one to a uniform strain.", "The Debye temperature is that of a Debye spectrum with the same mean frequency, and can lie far from the usual one, which rests on the sound waves.", "The dispersion's lines are in the reciprocal axes of the conventional cell, and run from Γ up to the wave that doubles the primitive cell. A point with * is interpolated, which is least sure for the lowest branches, and can make a real mode imaginary. At ζ = 0 the longitudinal modes have their shift for that direction. Only the lowest and the highest modes are listed, and … stands for the rest.", "Wavevectors q are in the reciprocal axes of the conventional cell.", "The remaining notes are on the crystal's structure and ground state.", "The gap in r²SCAN is typically 20 to 30% too narrow, by our tests."], "structure": {"cell": {"a": 6.282, "b": 5.049, "c": 10.27, "beta": 95.79}, "sites": [["Li", "4e", 0.1061, 0.1368, 0.2882], ["Li", "4e", 0.2257, 0.1714, 0.5721], ["Al", "4e", 0.4988, 0.6489, 0.658], ["B", "4e", 0.2013, 0.6773, 0.4409], ["O", "4e", 0.0505, 0.7022, 0.8598], ["O", "4e", 0.2642, 0.087, 0.9206], ["O", "4e", 0.3026, 0.6942, 0.0495], ["O", "4e", 0.3992, 0.1441, 0.2157]], "relaxed_in": "r²SCAN", "starting_structure": "a measured one from the Crystallography Open Database"}, "values": {"has_imaginary_modes": false, "highest_frequency_cm-1": 1473, "optical_frequencies_at_gamma_cm-1": [102, 109, 120, 123, 149, 155, 158, 179, 179, 181, 201, 208, 209, 231, 234, 240, 245, 261, 262, 267, 276, 279, 283, 305, 311, 317, 318, 323, 330, 347, 361, 366, 377, 386, 389, 398, 401, 416, 423, 425, 425, 433, 433, 435, 453, 459, 475, 481, 485, 492, 495, 507, 511, 523, 534, 548, 558, 570, 579, 590, 592, 600, 611, 617, 624, 629, 630, 704, 718, 730, 739, 758, 758, 759, 783, 785, 792, 870, 887, 887, 911, 958, 963, 965, 970, 1166, 1174, 1200, 1217, 1375, 1382, 1388, 1432], "highest_longitudinal_frequency_at_gamma_cm-1": 1473, "frequencies_at_zone_boundary_cm-1": {"q = (0, 0, 1/2)": [65, 65, 74, 74, 119, 119, 139, 139, 156, 156, 159, 159, 189, 189, 209, 209, 235, 235, 240, 240, 255, 255, 269, 269, 287, 287, 314, 314, 318, 318, 346, 346, 353, 353, 373, 373, 379, 379, 401, 401, 410, 410, 431, 431, 440, 440, 457, 457, 462, 462, 488, 488, 505, 505, 510, 510, 532, 532, 542, 542, 586, 586, 596, 596, 607, 607, 624, 624, 627, 627, 715, 715, 735, 735, 757, 757, 782, 782, 784, 784, 886, 886, 913, 913, 963, 963, 968, 968, 1170, 1170, 1220, 1220, 1385, 1385, 1431, 1431], "q = (1/2, 0, 0)": [81, 84, 118, 122, 130, 135, 148, 148, 163, 168, 169, 183, 189, 194, 195, 199, 210, 228, 238, 240, 242, 245, 260, 262, 283, 287, 288, 313, 316, 316, 323, 338, 354, 362, 369, 369, 381, 387, 391, 402, 417, 421, 432, 434, 440, 448, 452, 452, 466, 474, 477, 486, 502, 509, 521, 524, 532, 534, 541, 542, 577, 585, 588, 596, 602, 612, 616, 622, 631, 641, 707, 709, 742, 753, 758, 761, 778, 780, 795, 809, 870, 887, 887, 905, 952, 962, 974, 982, 1174, 1177, 1191, 1218, 1363, 1386, 1429, 1436], "q = (1/2, 0, 1/2)": [90, 90, 104, 104, 121, 121, 146, 146, 161, 161, 172, 172, 194, 194, 211, 211, 224, 224, 244, 244, 251, 251, 261, 261, 267, 267, 303, 303, 326, 326, 335, 335, 350, 350, 378, 378, 387, 387, 395, 395, 411, 411, 428, 428, 436, 436, 452, 452, 474, 474, 486, 486, 503, 503, 522, 522, 527, 527, 548, 548, 579, 579, 602, 602, 606, 606, 621, 621, 627, 627, 708, 708, 745, 745, 762, 762, 777, 777, 801, 801, 887, 887, 891, 891, 957, 957, 977, 977, 1176, 1176, 1205, 1205, 1369, 1369, 1435, 1435], "q = (1/2, 1/2, 1/2)": [96, 96, 114, 114, 152, 152, 158, 158, 165, 165, 169, 169, 200, 200, 208, 208, 234, 234, 242, 242, 249, 249, 265, 265, 280, 280, 282, 282, 317, 317, 330, 330, 347, 347, 368, 368, 379, 379, 404, 404, 423, 423, 433, 433, 442, 442, 447, 447, 464, 464, 464, 464, 480, 480, 512, 512, 529, 529, 544, 544, 579, 579, 598, 598, 621, 621, 622, 622, 644, 644, 682, 682, 738, 738, 745, 745, 784, 784, 799, 799, 894, 894, 912, 912, 968, 968, 976, 976, 1191, 1191, 1232, 1232, 1388, 1388, 1408, 1408], "q = (1/2, 1/2, 0)": [105, 105, 114, 114, 133, 133, 147, 147, 179, 179, 186, 186, 195, 195, 213, 213, 222, 222, 241, 241, 259, 259, 266, 266, 278, 278, 288, 288, 317, 317, 327, 327, 337, 337, 366, 366, 373, 373, 410, 410, 416, 416, 433, 433, 439, 439, 456, 456, 462, 462, 474, 474, 491, 491, 502, 502, 523, 523, 555, 555, 570, 570, 600, 600, 602, 602, 635, 635, 658, 658, 671, 671, 735, 735, 749, 749, 784, 784, 799, 799, 894, 894, 914, 914, 968, 968, 976, 976, 1190, 1190, 1232, 1232, 1387, 1387, 1409, 1409], "q = (0, 1/2, 0)": [127, 127, 132, 132, 154, 154, 163, 163, 183, 183, 188, 188, 195, 195, 213, 213, 224, 224, 227, 227, 255, 255, 261, 261, 277, 277, 284, 284, 296, 296, 315, 315, 363, 363, 366, 366, 376, 376, 398, 398, 421, 421, 425, 425, 438, 438, 445, 445, 460, 460, 477, 477, 490, 490, 495, 495, 522, 522, 551, 551, 574, 574, 607, 607, 617, 617, 631, 631, 658, 658, 666, 666, 735, 735, 756, 756, 783, 783, 792, 792, 894, 894, 919, 919, 968, 968, 972, 972, 1181, 1181, 1258, 1258, 1386, 1386, 1405, 1405], "q = (0, 1/2, 1/2)": [128, 128, 141, 141, 145, 145, 159, 159, 182, 182, 184, 184, 206, 206, 220, 220, 223, 223, 228, 228, 254, 254, 262, 262, 277, 277, 277, 277, 306, 306, 307, 307, 355, 355, 367, 367, 385, 385, 391, 391, 408, 408, 423, 423, 448, 448, 451, 451, 466, 466, 474, 474, 483, 483, 492, 492, 528, 528, 552, 552, 581, 581, 607, 607, 611, 611, 631, 631, 648, 648, 675, 675, 734, 734, 756, 756, 783, 783, 792, 792, 896, 896, 917, 917, 968, 968, 971, 971, 1182, 1182, 1254, 1254, 1392, 1392, 1401, 1401]}, "dispersion_cm-1": {"(ζ, 0, 0)": {"ζ = 0": [0, 0, 0, 102, 109, 120, 123, 149, 155, 161, 179, 179, 185, 201, 208, 209, 231, "…", 1217, 1382, 1388, 1432, 1435], "ζ = 1/4*": [48, 55, 92, 118, 120, 127, 135, 145, 151, 169, 171, 176, 181, 193, 209, "…", 1218, 1371, 1387, 1430, 1436], "ζ = 1/2": [81, 84, 118, 122, 130, 135, 147, 148, 163, 168, 169, 183, 189, 194, 195, "…", 1218, 1363, 1386, 1429, 1436]}, "(0, ζ, 0)": {"ζ = 0": [0, 0, 0, 102, 109, 120, 123, 149, 155, 158, 179, 179, 181, 204, 208, 209, 231, "…", 1298, 1375, 1382, 1388, 1440], "ζ = 1/4*": [70, 75, 120, 127, 127, 130, 141, 151, 166, 175, 177, 193, 193, 205, 207, "…", 1285, 1379, 1388, 1389, 1427], "ζ = 1/2": [127, 127, 132, 132, 154, 154, 163, 163, 183, 183, 188, 188, 195, 195, 213, 213, 224, 224, 227, 227, 255, 255, 261, 261, 277, 277, 284, 284, 296, 296, "…", 972, 972, 1181, 1181, 1258, 1258, 1386, 1386, 1405, 1405]}, "(0, 0, ζ)": {"ζ = 0": [0, 0, 0, 102, 109, 120, 123, 149, 155, 160, 179, 179, 181, 201, 208, 209, 231, "…", 1224, 1382, 1388, 1431, 1432], "ζ = 1/4*": [34, 37, 66, 95, 97, 126, 126, 148, 152, 160, 167, 182, 185, 195, 208, "…", 1223, 1383, 1387, 1431, 1431], "ζ = 1/2": [65, 65, 74, 74, 119, 119, 139, 139, 156, 156, 159, 159, 189, 189, 209, 209, 235, 235, 240, 240, 255, 255, 269, 269, 287, 287, 314, 314, 318, 318, "…", 968, 968, 1170, 1170, 1220, 1220, 1385, 1385, 1431, 1431]}}, "density_of_states": {"bin_width_cm-1": 100, "percent_of_modes": [2, 12, 14, 12, 16, 10, 8, 9, 3, 6, 0, 2, 2, 2, 2]}, "mean_frequency_cm-1": 530, "mean_frequency_by_element_cm-1": {"Li": 416, "Al": 485, "B": 902, "O": 506}, "debye_temperature_of_the_mean_frequency_K": 1018, "widest_gap_cm-1": 184, "branch_groups": [{"branches": 72, "range_cm-1": [0, 718], "kinetic_energy_percent": {"O": 48, "Li": 33, "Al": 14}}, {"branches": 8, "range_cm-1": [730, 809], "kinetic_energy_percent": {"O": 52, "B": 32, "Al": 14}}, {"branches": 4, "range_cm-1": [870, 934], "kinetic_energy_percent": {"O": 75, "Al": 23}}, {"branches": 4, "range_cm-1": [952, 982], "kinetic_energy_percent": {"O": 91}}, {"branches": 4, "range_cm-1": [1166, 1298], "kinetic_energy_percent": {"B": 70, "O": 29}}, {"branches": 4, "range_cm-1": [1363, 1473], "kinetic_energy_percent": {"B": 72, "O": 28}}], "zero_point_energy_meV_per_atom": 98.6, "vibrational_free_energy_meV_per_atom": {"50 K": 99, "100 K": 98, "200 K": 93, "298 K": 82, "600 K": 20, "1000 K": -114}, "vibrational_entropy_J_per_K_mol_atoms": {"50 K": 0.5, "100 K": 2.4, "200 K": 7.7, "298 K": 13.0, "600 K": 26.1, "1000 K": 37.6}, "isochoric_heat_capacity_J_per_K_mol_atoms": {"50 K": 1.3, "100 K": 4.7, "200 K": 11.2, "298 K": 15.5, "600 K": 21.3, "1000 K": 23.4}, "isochoric_specific_heat_at_298_K_J_per_g_K": 1.07, "mean_on_site_force_constant_N_per_m": {"Li": 77, "Al": 477, "B": 634, "O": 340}, "rms_displacement_along_one_axis_at_298_K_Å": {"Li": 0.112, "Al": 0.076, "B": 0.081, "O": 0.093}, "rms_displacement_along_one_axis_at_0_K_Å": {"Li": 0.082, "Al": 0.045, "B": 0.054, "O": 0.058}, "rms_displacement_by_axis_at_298_K_Å": {"Li": {"a": 0.117, "b": 0.107, "c": 0.113}, "Al": {"a": 0.083, "b": 0.07, "c": 0.075}, "B": {"a": 0.084, "b": 0.078, "c": 0.081}, "O": {"a": 0.101, "b": 0.086, "c": 0.095}}}, "ground_state": {"method": "r²SCAN", "program": "dft", "energy_above_hull_meV_per_atom": 13, "magnetic_order": "none"}, "notes_on_the_results": {"notes": ["The zone's boundary is listed only where a wave doubles the cell. The softest mode there has 57% of its kinetic energy on O, 25% on Al and 10% on Li."]}, "run_times": {"this_property": ["r²SCAN single point (32 atoms, 32 k-points): 12 s on 4 vCPUs (AMD EPYC).", "r²SCAN single point, 218 runs: from 7 s (32 atoms, 32 k-points) to 21 s (64 atoms, 16 k-points) on 16 vCPUs (AMD EPYC), summing to 52 min.", "r²SCAN DFPT permittivity and Born charges with their ground state (32 atoms, 32 k-points, further k-points of its own for the field's response): 16 s on 16 vCPUs (AMD EPYC).", "phonopy, phonon spectrum and thermal properties from given force constants (32 atoms): 14 s on 4 vCPUs (AMD EPYC).", "phonopy, phonon density of states from given force constants (32 atoms): 7 s on 4 vCPUs (AMD EPYC).", "phonopy, phonon dispersion from given force constants (32 atoms): 3 s on 4 vCPUs (AMD EPYC).", "Together these used 14 vCPU-hours."]}}